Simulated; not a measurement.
{"material": "amorphous Si₇₀K₃₀ oxide", "family": "silicate glasses and oxynitrides", "design": {"base": "Si", "second": "K", "second_percent": 30, "third": null, "third_percent": 0, "fourth": null, "fourth_percent": 0, "nitrogen": 0}, "nominal_atomic_percent": {"K": 11.76, "O": 60.78, "Si": 27.45}, "method": "One cell of this glass, which learned potentials quenched from the melt and DFT then relaxed. One cell's values scatter about the glass's. Springs kept the hot anions from pairing. So fast a quench leaves more disorder than a real glass has, and the composition may really crystallise or unmix. VASP then calculated the cells in r²SCAN+rVV10 at one k-point, without spin. A cell counts as relaxed if no force is over 0.15 eV/Å. A learned potential proposes how the ions follow a strain or a field, and directions in which it slides are pinned. That can leave one cell's modulus a fifth too high. The moduli are Voigt's averages, an upper bound. Neighbours are counted within 1.32 times the cation's usual distance to its three nearest anions, and their means are over the cations. The mean bond length averages each kind of bond's median. The formation energy is from the elements' crystals and molecules, whose runs had their own cutoff and k-meshes, with no correction. The electrons' responses are plain r²SCAN's. The spectrum is of independent electrons on a finer mesh, with the empty bands raised by HSE06's shift. Tauc's line is fitted where α is 30,000 to 200,000 per cm, and no gap is given where it ends well below the cells' lowest transitions. The index is at 633 nm, from ε∞ in a finite field, with that spectrum's dispersion.", "check_against_measurements": {"summary": "Against measurements on dense films and bulk glasses of oxides and oxynitrides, this method's mean error, and its root-mean-square error in a change, were: density 1% low and 5% (45 cases); Young's modulus 18% low and 21% (29 cases); index 1% high and 3% (34 cases); dielectric constant κ 3% low and 37% (76 cases); Tauc gap 13% low and 23% (31 cases, and 1 with no value). Over amorphous materials of all sorts, they were 1% high and 2% for 50 bond lengths, and 1% high and 13% for 53 coordination numbers. No formation energy or thermal conductivity was compared.", "properties": {"density": {"bar": "met", "least_change_taken_as_resolved": "12%"}, "Young's modulus": {"bar": "missed, with an error in a change of 21% (23% among films), against a bar of 11% and 64% for predicting no change", "least_change_taken_as_resolved": "26%"}, "refractive index": {"bar": "missed, with an error in a change of 4.1% among films, against a bar of 3.5% and 19% for predicting no change", "least_change_taken_as_resolved": "7%"}, "dielectric constant κ": {"bar": "missed, with an error in a change of 37% (45% among films), against a bar of 15% and 90% for predicting no change", "least_change_taken_as_resolved": "57%"}, "Tauc gap": {"bar": "missed, with an error in a change of 23%, against a bar of 9% and 39% for predicting no change", "least_change_taken_as_resolved": "26%"}, "mean bond length": {"bar": "missed, with an error in a change of 2.7% among films, against a bar of 2% and 22% for predicting no change", "least_change_taken_as_resolved": "4%"}, "mean coordination number": {"bar": "missed, with an error in a change of 13% (15% among films), against a bar of 10% and 69% for predicting no change", "least_change_taken_as_resolved": "17%"}}}, "atoms_in_the_cell": {"K": 12, "O": 62, "Si": 28}, "density_g_per_cm3": 2.316, "youngs_modulus_gpa": 39.963, "mean_coordination": 4.8, "mean_bond_length_angstrom": 2.193, "formation_energy_ev_per_atom": -2.84, "static_dielectric_constant": 6.47, "refractive_index": 1.485, "tauc_gap_ev": 6.063, "bulk_modulus_gpa": 20.873, "shear_modulus_gpa": 16.921, "electronic_dielectric_constant": 2.178, "hse06_gap_between_levels_at_gamma_ev": 4.802, "failures": [], "structure_from_the_learned_potential": {"cubic_cell_side_angstrom": 11.797, "positions_angstrom": {"K": [[2.608, 9.374, 8.242], [5.206, 6.992, 7.433], [7.105, 1.296, 2.915], [8.884, 6.514, 3.407], [8.12, 1.631, 6.124], [3.206, 0.248, 2.429], [9.97, 11.333, 9.75], [9.722, 3.452, 0.142], [1.841, 1.08, 10.955], [1.03, 9.177, 0.68], [0.744, 0.454, 6.929], [4.848, 4.84, 3.061]], "O": [[0.627, 9.279, 9.759], [1.337, 4.773, 1.246], [5.04, 9.76, 7.44], [4.715, 1.667, 9.712], [9.96, 0.074, 2.036], [7.887, 10.625, 11.506], [6.377, 11.233, 9.389], [9.396, 2.542, 3.947], [8.505, 7.057, 10.64], [2.124, 3.631, 3.506], [5.945, 3.525, 11.137], [9.337, 8.593, 0.744], [5.368, 2.622, 4.595], [11.414, 10.173, 5.504], [5.237, 10.552, 11.738], [4.02, 8.235, 0.384], [1.45, 6.112, 3.581], [0.822, 11.705, 1.402], [6.531, 1.048, 11.473], [0.255, 1.995, 4.461], [9.64, 5.917, 1.02], [5.118, 9.539, 2.407], [2.511, 4.167, 10.636], [11.382, 4.309, 3.345], [2.274, 5.147, 8.026], [6.916, 5.359, 9.498], [9.863, 11.615, 7.107], [2.247, 6.606, 11.401], [7.476, 9.193, 8.378], [1.567, 3.373, 6.174], [4.141, 1.873, 0.568], [6.708, 8.53, 0.653], [6.698, 11.174, 6.632], [0.104, 4.933, 10.714], [3.481, 9.975, 5.573], [4.894, 5.908, 11.323], [11.444, 7.679, 4.592], [2.854, 0.107, 8.488], [0.459, 5.67, 6.076], [4.575, 1.65, 7.028], [9.595, 5.004, 9.453], [5.907, 9.299, 4.908], [11.595, 6.739, 8.766], [11.042, 7.505, 11.11], [9.161, 11.012, 4.546], [8.452, 6.875, 7.962], [8.121, 10.12, 2.347], [3.951, 7.608, 9.524], [10.899, 1.076, 11.483], [2.885, 1.544, 4.933], [11.678, 4.181, 8.139], [6.294, 7.14, 3.341], [2.695, 2.677, 8.552], [10.737, 9.572, 3.015], [4.58, 4.563, 9.058], [9.221, 9.038, 6.408], [4.981, 0.041, 4.965], [10.005, 8.78, 8.931], [2.034, 7.691, 5.685], [1.529, 9.384, 3.814], [11.298, 2.215, 1.972], [3.852, 7.946, 3.91]], "Si": [[6.442, 10.383, 8.014], [4.522, 1.559, 5.387], [2.788, 8.815, 4.741], [11.281, 0.738, 1.191], [5.187, 10.439, 5.844], [10.875, 2.699, 3.466], [1.06, 4.581, 7.093], [11.201, 5.251, 9.277], [5.428, 8.409, 3.621], [3.792, 7.116, 10.986], [3.022, 4.147, 9.084], [1.531, 5.161, 11.479], [9.521, 10.676, 2.992], [5.594, 4.856, 10.308], [8.015, 9.461, 0.854], [9.631, 7.134, 0.054], [5.233, 9.182, 0.835], [1.069, 4.705, 2.841], [8.353, 6.072, 9.392], [8.828, 8.476, 7.876], [6.486, 11.308, 10.999], [3.743, 1.388, 8.422], [1.72, 2.633, 4.738], [0.907, 6.74, 4.987], [11.748, 9.244, 4.227], [9.843, 10.527, 5.985], [5.205, 2.038, 11.232], [11.363, 8.151, 9.635]]}}, "structure_relaxed_by_dft": {"cubic_cell_side_angstrom": 11.724, "positions_angstrom": {"K": [[2.591, 9.273, 8.12], [5.252, 6.95, 7.344], [6.967, 1.275, 2.928], [8.864, 6.422, 3.455], [8.057, 1.699, 6.141], [3.194, 0.192, 2.498], [9.981, 11.247, 9.707], [9.57, 3.4, 0.16], [1.906, 1.114, 10.977], [1.034, 9.119, 0.674], [0.735, 0.472, 6.989], [4.807, 4.745, 2.881]], "O": [[0.661, 9.201, 9.696], [1.307, 4.748, 1.249], [5.027, 9.739, 7.366], [4.629, 1.664, 9.773], [9.856, 0.097, 1.977], [7.864, 10.55, 11.395], [6.387, 11.247, 9.282], [9.282, 2.56, 3.951], [8.468, 6.999, 10.576], [2.1, 3.529, 3.447], [5.951, 3.538, 11.094], [9.281, 8.533, 0.744], [5.279, 2.685, 4.645], [11.35, 10.142, 5.456], [5.209, 10.524, 11.602], [3.937, 8.235, 0.316], [1.482, 6.044, 3.591], [0.816, 11.647, 1.449], [6.555, 1.071, 11.418], [0.211, 1.964, 4.482], [9.586, 5.856, 1.048], [5.069, 9.502, 2.348], [2.487, 4.082, 10.599], [11.302, 4.297, 3.388], [2.216, 5.113, 8.024], [6.835, 5.362, 9.403], [9.787, 11.565, 7.076], [2.197, 6.549, 11.279], [7.438, 9.143, 8.338], [1.594, 3.404, 6.109], [4.241, 1.921, 0.747], [6.636, 8.471, 0.583], [6.728, 11.099, 6.536], [0.067, 4.843, 10.649], [3.493, 9.939, 5.479], [4.829, 5.885, 11.266], [11.374, 7.645, 4.532], [2.853, 0.044, 8.517], [0.412, 5.672, 6.068], [4.586, 1.575, 7.052], [9.489, 4.918, 9.373], [5.909, 9.234, 4.831], [11.502, 6.652, 8.713], [10.997, 7.435, 11.057], [9.089, 10.984, 4.502], [8.409, 6.827, 7.883], [8.026, 10.063, 2.315], [3.933, 7.528, 9.4], [10.879, 1.112, 11.401], [2.844, 1.485, 4.976], [11.567, 4.092, 8.066], [6.297, 7.1, 3.223], [2.659, 2.618, 8.483], [10.654, 9.537, 2.968], [4.54, 4.491, 9.009], [9.164, 8.992, 6.344], [4.997, 0.076, 4.908], [9.963, 8.715, 8.876], [2.033, 7.667, 5.649], [1.531, 9.336, 3.748], [11.202, 2.23, 1.991], [3.85, 7.877, 3.853]], "Si": [[6.436, 10.35, 7.934], [4.486, 1.557, 5.406], [2.79, 8.765, 4.674], [11.209, 0.761, 1.195], [5.2, 10.385, 5.765], [10.77, 2.696, 3.488], [1.028, 4.561, 7.052], [11.099, 5.162, 9.212], [5.417, 8.353, 3.544], [3.731, 7.082, 10.874], [2.981, 4.083, 9.038], [1.494, 5.098, 11.405], [9.43, 10.632, 2.947], [5.543, 4.844, 10.247], [7.949, 9.388, 0.826], [9.586, 7.07, 0.073], [5.174, 9.151, 0.772], [1.061, 4.654, 2.841], [8.289, 6.034, 9.318], [8.787, 8.43, 7.816], [6.484, 11.272, 10.895], [3.726, 1.337, 8.434], [1.695, 2.583, 4.72], [0.901, 6.708, 4.962], [11.675, 9.214, 4.171], [9.773, 10.492, 5.935], [5.22, 2.058, 11.254], [11.318, 8.073, 9.577]]}}, "run_times": ["melt and quench on the learned potential PET-MAD-S 1.6 (with VASP's single points, to correct its pressure), 6 runs (102 atoms): 4,562 to 8,726 s each on 4 vCPUs (AMD EPYC).", "r²SCAN+rVV10 relaxation in VASP, 6 runs (102 atoms): 651 to 1,297 s each on 16 vCPUs (AMD EPYC, Intel Xeon).", "r²SCAN response to a field in VASP, 4 runs (102 atoms): 1,361 to 2,521 s each on 16 vCPUs (AMD EPYC).", "r²SCAN+rVV10 force constants in VASP, 4 runs (102 atoms): 808 to 869 s each on 16 vCPUs (AMD EPYC).", "r²SCAN+rVV10 elastic constants in VASP, 6 runs (102 atoms): 963 to 1,626 s each on 16 vCPUs (AMD EPYC, Intel Xeon).", "HSE06 levels in VASP, 4 runs (102 atoms): 131 to 212 s each on 16 vCPUs (AMD EPYC, Intel Xeon).", "r²SCAN optical spectrum in VASP, 4 runs (102 atoms): 603 to 1,096 s each on 16 vCPUs (AMD EPYC)."]}